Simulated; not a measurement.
{"formula": "Ba2Au6ZnSi", "space_group": "Fm-3m", "property": "Bader charges", "method": {"name": "r²SCAN, with Bader's analysis of the density", "program": "our DFT code", "known_error": "In our tests on over 100 crystals, our DFT code's and VASP's mean charges of an element differed by 0.01 e in the median, and by about 0.3 e at most, in perchlorates, where our DFT code's match a calculation with all the electrons."}, "notes": ["A Bader charge is not an oxidation state: in a salt it's usually smaller, and in an alloy it also counts how the atoms share the space.", "Our own script averages the atoms' charges, and gives any maximum of the density on a bond between two like atoms of a non-metal or metalloid to those atoms.", "Electrons between the atoms, as in an electride, count as an atom's unless the density has a maximum there.", "The values leave out spin–orbit coupling."], "values": {"mean_charges_e": {"Ba": 1.43, "Au": -0.74, "Zn": 0.42, "Si": 1.17}, "mean_basin_volumes_Å3": {"Ba": 26.2, "Au": 28.3, "Zn": 11.9, "Si": 10.1}}, "structure": {"cell": {"a": 9.924}, "sites": [["Ba", "8c", 0.25, 0.25, 0.25], ["Au", "24e", 0.2537, 0, 0], ["Zn", "4a", 0, 0, 0], ["Si", "4b", 0.5, 0.5, 0.5]], "relaxed_in": "r²SCAN", "starting_structure": "a calculated one from the Alexandria database"}, "ground_state": {"method": "r²SCAN", "program": "our DFT code", "energy_above_hull_meV_per_atom": 106, "magnetic_order": "none"}, "run_times": {"this_property": ["Our DFT code, r²SCAN single point with Bader charges (10 atoms, 7×7×7 k-mesh): 48 s on 4 vCPUs (Intel Xeon)."]}}